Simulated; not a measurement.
{"formula": "CrB2", "space_group": "P6/mmm", "property": "the elastic constants, and the bulk, shear and Young's moduli", "method": {"name": "small strains, starting from the crystal as relaxed in PBE+D3", "program": "our DFT code", "run_in": "PBE+D3", "as_run": ["Our DFT code strained the relaxed crystal, in PBE+D3."], "in_general": "The cell is strained slightly along each independent direction, its atoms are relaxed, and the elastic constants are read from the stresses, in the ground state's own method and magnetic order. The moduli are Hill's means for a dense polycrystal at 0 K. They say how a perfect crystal gives at first, and nothing of when it yields or breaks. Our DFT code, VASP or ABINIT gives the forces and stresses, and our own scripts fit the constants to them. Outside our DFT code they also relax the atoms, and they correct VASP's stress for its cutoff."}, "notes": ["Our DFT code strained the relaxed crystal, in PBE+D3."], "structure": {"cell": {"a": 2.932, "c": 3.01}, "sites": [["Cr", "1a", 0, 0, 0], ["B", "2d", "1/3", "2/3", 0.5]], "relaxed_in": "PBE+D3", "starting_structure": "a measured one from the Crystallography Open Database"}, "values": {"bulk_modulus_in_GPa": 277, "shear_modulus_in_GPa": 206, "Young's_modulus_in_GPa": 495}, "notes_on_the_results": {"notes": ["Elastic constants in GPa (atoms relaxed under strains of about 2%, x along a and y in the plane of a and b, averaged over magnetic domains): C₁₁ = 644, C₁₂ = 149, C₁₃ = 118, C₃₃ = 469, C₄₄ = 171.", "A polycrystal, by Hill's mean: bulk modulus 277 GPa, shear modulus 206 GPa, Young's modulus 495 GPa, Poisson's ratio 0.20."]}, "run_times": {"this_calculation": ["Our DFT code, PBE+D3 relaxation in a fixed cell for the elastic constants, 7 runs (12 atoms, 3,432 k-points, spin-polarised): from 85 s (4 steps) to 3.4 min (5 steps) on 16 vCPUs, summing to 17 min."]}}